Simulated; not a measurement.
{"formula": "C30H14CuF8O4", "space_group": "P-1", "property": "relaxed structure and formation energy", "method": {"name": "r²SCAN+rVV10", "program": "dft", "known_error": "On molecular and organic crystals with hydrogen in our tests, none with a Hubbard U, it put 14 formation energies 0.1 eV per atom below their measured enthalpies, and made volumes 5% too small, on average. Its competing phases and elements may have used any of our builds. Put on one zero, their energies agreed within 0.13 meV per atom in nine of ten, but about one magnetic run in fifty ended in another state."}, "notes": ["The hull is built from a list of measured and predicted phases of these elements, in the same method. Most of those were relaxed by a learned potential and then loosely by DFT, which in a few left the potential's cell as it was.", "In our tests the cohesive energies of 22 transition metals missed by 0.4 eV per atom on average, and a compound carries its elements' errors in proportion.", "The formation energy leaves out zero-point energy, which matters with so much hydrogen.", "The cohesive energy is relative to free atoms, and not to free molecules.", "An organic compound can lie far above the hull and still keep, since its bonds change only over high barriers.", "The groups are judged by their atoms' distances, and leave out bonds to metals.", "A label such as H1 counts that element's sites, in the structure's order.", "The formation energy is relative to fcc Cu, H₂ molecules, graphite, O₂ molecules and F₂ molecules.", "Our list of phases has no other structure of this formula, so none was compared.", "r²SCAN binds monovalent Cu in oxides too weakly against divalent Cu and the metal, by about 0.1 eV for each Cu atom in our test against measurement. So it makes Cu₂O unstable against CuO and Cu, though the real one is stable.", "Without a U, the gap in r²SCAN+rVV10 of a compound with moments on an open d shell can be several times too narrow.", "r²SCAN+rVV10 can choose the wrong magnetic order, or give one to a crystal that really has none."], "caution": "Some of these results are doubtful; see the notes after them.", "values": {"formation_energy_eV_per_atom": -0.374, "energy_above_hull_meV_per_atom": 321, "cohesive_energy_eV_per_atom": 5.4, "band_gap_eV": 1.75, "gap_is_direct": false, "least_direct_gap_eV": 2.17, "density_g_per_cm3": 1.85, "volume_Å3_per_atom": 10.31, "magnetic_order": "ferromagnetic", "kind_of_order_is_decided_in_this_method": false, "net_moment_μB_per_formula_unit": 1.0, "covalent_groups_of_non_metals_per_formula_unit": {"C15H7F4O2": 2}, "dimensions_of_bonding": 0, "is_polar": false, "nearest_neighbours_Å": {"H–C": 1.08, "C–O": 1.27, "C–F": 1.34, "C–C": 1.38, "Cu–O": 1.9}, "neighbours": {"Cu": "4 O (2 at 1.90 and 2 at 1.92 Å) [CuO₄ square, angles 87 to 93°]", "H1, H2, H3, H4, H5, H6 and H7": "1 C at 1.08 Å", "C1, C5, C6, C8, C10, C11 and C15": "1 H at 1.08 Å and 2 C at 1.38 to 1.40 Å (C–C–C 118 to 123°)", "C2 and C14": "3 C at 1.39 to 1.49 Å", "C3, C7, C12 and C13": "1 F at 1.34 to 1.35 Å and 2 C at 1.38 to 1.40 Å", "C4 and C9": "1 O at 1.27 Å and 2 C at 1.39 to 1.49 Å", "O1 and O2": "1 C at 1.27 Å and 1 Cu at 1.90 to 1.92 Å (C–O–Cu 126°)", "F1, F2, F3 and F4": "1 C at 1.34 to 1.35 Å"}, "lowest_mixture_of_other_formulas": [{"formula": "C", "share_of_atoms": 0.526}, {"formula": "(H3O)(HF)F", "space_group": "P2_1/c", "share_of_atoms": 0.246, "formation_energy_eV_per_atom": -1.46, "structure_is_from": "the Materials Project"}, {"formula": "(H3O)F", "space_group": "Pnma", "share_of_atoms": 0.175, "formation_energy_eV_per_atom": -1.363, "structure_is_from": "the Materials Project"}, {"formula": "CuF2", "space_group": "P2_1/c", "share_of_atoms": 0.053, "formation_energy_eV_per_atom": -1.855, "structure_is_from": "the Materials Project"}], "energy_above_that_mixture_meV_per_atom": 321}, "structure": {"cell": {"a": 7.075, "b": 7.113, "c": 12.154, "alpha": 97.98, "beta": 101.33, "gamma": 96.56}, "sites": [["Cu", "1a", 0, 0, 0], ["H", "2i", 0.003, 0.3714, 0.652], ["H", "2i", 0.151, 0.3772, 0.9228], ["H", "2i", 0.2136, 0.6777, 0.8431], ["H", "2i", 0.2833, 0.7921, 0.4995], ["H", "2i", 0.3357, 0.3938, 0.6106], ["H", "2i", 0.3236, 0.9017, 0.3218], ["H", "2i", 0.4869, 0.2572, 0.2324], ["C", "2i", 0.0233, 0.3088, 0.5694], ["C", "2i", 0.0758, 0.1466, 0.3545], ["C", "2i", 0.1079, 0.8588, 0.6192], ["C", "2i", 0.1031, 0.0526, 0.2426], ["C", "2i", 0.1369, 0.7815, 0.5141], ["C", "2i", 0.2092, 0.3208, 0.5476], ["C", "2i", 0.2304, 0.2394, 0.4418], ["C", "2i", 0.2391, 0.9244, 0.2417], ["C", "2i", 0.2704, 0.823, 0.1417], ["C", "2i", 0.2797, 0.4081, 0.8888], ["C", "2i", 0.3152, 0.5746, 0.8435], ["C", "2i", 0.3901, 0.5207, 0.1961], ["C", "2i", 0.4159, 0.2831, 0.8931], ["C", "2i", 0.4167, 0.6876, 0.1502], ["C", "2i", 0.4823, 0.6128, 0.8016], ["O", "2i", -0.0032, 0.0946, 0.155], ["O", "2i", 0.1841, 0.8329, 0.041], ["F", "2i", 0.2291, 0.487, 0.2386], ["F", "2i", 0.2631, 0.9506, 0.6983], ["F", "2i", 0.3869, 0.1252, 0.9397], ["F", "2i", 0.4118, 0.2533, 0.4212]], "relaxed_in": "r²SCAN+rVV10", "before_relaxation": {"source": "a measured one from the Crystallography Open Database", "space_group": "P-1", "cell": {"a": 7.135, "b": 7.357, "c": 12.095, "alpha": 97.51, "beta": 100.94, "gamma": 94.59}, "sites": [["Cu", "1a", 0, 0, 0], ["H", "2i", 0.002, 0.3623, 0.641], ["H", "2i", 0.1626, 0.3871, 0.9127], ["H", "2i", 0.224, 0.6614, 0.84], ["H", "2i", 0.2598, 0.7819, 0.4988], ["H", "2i", 0.313, 0.372, 0.6036], ["H", "2i", 0.3218, 0.909, 0.3122], ["H", "2i", 0.4909, 0.2814, 0.2261], ["C", "2i", 0.0219, 0.3077, 0.5691], ["C", "2i", 0.0804, 0.1456, 0.3558], ["C", "2i", 0.1012, 0.855, 0.6175], ["C", "2i", 0.1097, 0.0541, 0.2429], ["C", "2i", 0.1335, 0.7773, 0.5135], ["C", "2i", 0.206, 0.3137, 0.5474], ["C", "2i", 0.2301, 0.2327, 0.4423], ["C", "2i", 0.2453, 0.9265, 0.2418], ["C", "2i", 0.2726, 0.8244, 0.1418], ["C", "2i", 0.278, 0.4113, 0.8863], ["C", "2i", 0.3145, 0.5733, 0.8427], ["C", "2i", 0.3902, 0.5247, 0.1935], ["C", "2i", 0.4127, 0.2864, 0.8905], ["C", "2i", 0.4185, 0.6878, 0.1497], ["C", "2i", 0.4825, 0.6074, 0.8028], ["O", "2i", 0.0036, 0.098, 0.1556], ["O", "2i", 0.1828, 0.8325, 0.0412], ["F", "2i", 0.2261, 0.4934, 0.2327], ["F", "2i", 0.253, 0.9424, 0.6961], ["F", "2i", 0.3807, 0.131, 0.9357], ["F", "2i", 0.4108, 0.2403, 0.4218]]}}, "measured": ["Measured at 100 K: a = 7.135 Å, b = 7.357 Å, c = 12.095 Å, α = 97.51°, β = 100.94° and γ = 94.59° (Hori et al., CrystEngComm, 2014; COD 7217660). The relaxed volume is 4.4% smaller. In the measured cell, the relaxed fractional coordinates put every atom but H within 0.10 Å of its measured place, and every H within 0.22 Å. A measured place of H is often rough, above all where it was found with X-rays, which hardly see H and put it too near the atom that it is bonded to."], "notes_on_the_results": {"notes": ["DFT reaches this structure both by itself and after a learned potential has taken the relaxation's first steps. No distortion of lower symmetry was looked for, except any that an order of spins or orbitals brings, so the crystal may be unstable against one.", "The strongest bonds, judged by their lengths, form separate CuH₁₄C₃₀O₄F₈ groups, and the shortest contact between those is H–F at 2.26 Å. Between atoms other than H it is F–F at 2.89 Å.", "The magnetic order is undecided, since the lowest states are too close to rank with confidence. The spins lie 7.1 Å or more apart and hardly couple, so they would be paramagnetic at all but the lowest temperatures.", "The band gap runs from the top of the valence bands at the zone-boundary point k = (0.5, 0, 0) in the majority spin to the bottom of the conduction bands at the zone-boundary point k = (0.5, −0.5, 0) in the other. The least direct gap within one spin lies at the zone-boundary point k = (−0.5, 0.5, 0.5). Here k is in the reciprocal axes of the conventional cell."]}, "run_times": {"relaxation_and_ground_state": ["The learned potential PET-MAD, first guess at the structure, which DFT may not use (57 atoms): 34 s on 4 vCPUs (Intel Xeon).", "r²SCAN+rVV10 single point, 17 runs: from 6 s (57 atoms, 12 k-points, light settings) to 32 s (114 atoms, 9 k-points, spin-polarised, light settings) on 16 vCPUs, summing to 5.1 min.", "r²SCAN+rVV10 relaxation, 6 runs (spin-polarised): from 26 s (57 atoms, 18 k-points, 2 steps) to 1.8 min (114 atoms, 45 k-points, 2 steps) on 16 vCPUs (Intel Xeon), summing to 6.3 min.", "r²SCAN+rVV10 single point with band energies, 2 runs (57 atoms, 90 k-points, spin-polarised): 1.9 min (bands at 82 k-points) and 2.0 min (bands at 106 k-points) on 16 vCPUs (Intel Xeon).", "Together these used 4.1 vCPU-hours."]}}